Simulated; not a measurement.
{"formula": "RbFe2Se3", "space_group": "Cmcm", "property": "lattice thermal conductivity", "of": {"temperature_K": 600}, "method": {"name": "the phonons' Boltzmann equation with three-phonon, four-phonon and isotope scattering but none by spins, and wave-like tunnelling between branches, on forces from r²SCAN+rVV10", "program": "The DFT code, phono3py 4.13 and FourPhonon 1.3, with our own scripts for the force constants", "known_error": "In our test of r²SCAN near 300 K on 7 crystals with such strongly damped phonons, it was typically a factor of 1.4 from the measured value, and mostly too low. None of those was a metal or a magnet, or held hydrogen."}, "notes": ["The crystal is taken as perfectly ordered, and any mixing of its elements on one kind of site, as in a solid solution, would usually lower the conductivity, and greatly if their masses differ widely.", "The conductivity is a mean over directions, for the perfect lattice as it is at 0 K, whether or not that survives to this temperature.", "The force constants were fitted to the forces in 58 randomly displaced supercells, with Born charges found by perturbation theory with PBEsol+U, on the crystal as relaxed in that, with a U of 3.5 eV on Fe.", "The strongest bonds set the cubic forces' share, which says little of a loosely held atom.", "The carriers' medians are weighted by the heat that each mode carries, and that of the free path needn't be the product of the other two. These medians follow whichever modes still carry the heat, so more scattering can raise them.", "The carriers' speed along a direction is only its part that way, and the figures that name no direction are of the mean.", "Branches are counted from the lowest at each wavevector.", "The phonons' mesh has 770 wavevectors, and a listed mode's share of the heat is that of all its equivalent wavevectors together. The modes nearest Γ also stand for the longer waves that the mesh misses, so their shares, and those of the lowest frequencies, depend on the mesh. The four-phonon rates are sampled at random, so the lifetime and share of a mode that is scattered mostly that way can be far off.", "Tunnelling between branches is in the conductivity, and is left out of the shares of the heat and of the medians.", "An element's sites are numbered in the order in which the structure lists them.", "The heat capacity and the diffusivity too are the vibrations' alone.", "Wavevectors q are in the reciprocal axes of the conventional cell.", "The remaining notes are on the crystal's structure and ground state.", "Without a U, the gap in r²SCAN+rVV10 of a compound with moments on an open d shell can be several times too narrow.", "r²SCAN+rVV10 can choose the wrong magnetic order, or give one to a crystal that really has none."], "caution": "Some of these results are doubtful; see the notes after them.", "values": {"conductivity_W_per_m_K": 0.56, "conductivity_by_axis_W_per_m_K": {"a": 0.33, "b": 0.24, "c": 1.1}, "isotopically_pure_conductivity_W_per_m_K": 0.57, "conductivity_in_100_nm_grains_W_per_m_K": 0.53, "conductivity_by_axis_within_one_100_nm_grain_W_per_m_K": {"a": 0.3, "b": 0.22, "c": 1.1}, "frequency_below_which_heat_is_carried_in_100_nm_grains_cm-1": {"50%": 45, "90%": 204}, "percent_of_heat_by_the_lowest_three_branches_in_100_nm_grains": 47, "lattice_thermal_diffusivity_mm2_per_s": 0.36, "isochoric_heat_capacity_MJ_per_m3_K": 1.58, "heat_carriers": {"median_free_path_nm": 2.9, "median_speed_km_per_s": 1.4, "median_lifetime_ps": 1.7, "percent_of_heat_capacity_that_carries_half_the_heat": 3.1}, "heat_carriers_along_the_best_direction": {"median_speed_km_per_s": 1.2, "median_lifetime_ps": 1.4, "percent_of_heat_capacity_that_carries_half_the_heat": 3.8}, "heat_carriers_along_the_worst_direction": {"median_speed_km_per_s": 1.1, "median_lifetime_ps": 4.6, "percent_of_heat_capacity_that_carries_half_the_heat": 0.28}, "frequency_below_which_heat_is_carried_cm-1": {"50%": 42, "90%": 192}, "percent_of_heat_by_frequency_cm-1": {"0 to 50": 57, "50 to 100": 18, "100 to 150": 10, "150 to 200": 5, "200 to 250": 4, "250 to 300": 5, "over 300": 1}, "percent_of_heat_by_branch": {"1": 17, "2": 17, "3": 17, "4": 7, "5": 1, "6": 1, "7 to 36": 41}, "modes_that_carry_the_most_heat": [{"branch": 3, "at": "q = (0, 0, 1/11)", "equivalent_wavevectors": 2, "frequency_cm-1": 20, "speed_km_per_s": 3.7, "lifetime_ps": 13, "percent_of_heat": 2.5}, {"branch": 3, "at": "q = (1/7, 0, 0)", "equivalent_wavevectors": 2, "frequency_cm-1": 14, "speed_km_per_s": 2.6, "lifetime_ps": 23, "percent_of_heat": 2.2}, {"branch": 3, "at": "q = (0, 1/5, 1/11)", "equivalent_wavevectors": 4, "frequency_cm-1": 22, "speed_km_per_s": 3.3, "lifetime_ps": 7.5, "percent_of_heat": 2.1}, {"branch": 2, "at": "q = (1/7, 0, 1/11)", "equivalent_wavevectors": 4, "frequency_cm-1": 13, "speed_km_per_s": 1.7, "lifetime_ps": 24, "percent_of_heat": 1.7}, {"branch": 3, "at": "q = (1/7, 1/5, 1/11)", "equivalent_wavevectors": 8, "frequency_cm-1": 27, "speed_km_per_s": 3.0, "lifetime_ps": 3.6, "percent_of_heat": 1.5}, {"branch": 3, "at": "q = (0, 1/5, 0)", "equivalent_wavevectors": 2, "frequency_cm-1": 14, "speed_km_per_s": 2.4, "lifetime_ps": 15, "percent_of_heat": 1.4}, {"branch": 3, "at": "q = (1/7, 0, 1/11)", "equivalent_wavevectors": 4, "frequency_cm-1": 25, "speed_km_per_s": 3.4, "lifetime_ps": 4.7, "percent_of_heat": 1.3}, {"branch": 1, "at": "q = (1/7, 1/5, 0)", "equivalent_wavevectors": 4, "frequency_cm-1": 10, "speed_km_per_s": 1.3, "lifetime_ps": 28, "percent_of_heat": 1.2}], "heat_capacity_weighted_anharmonic_linewidth_percent_of_frequency": 6.0, "that_linewidth_without_four_phonon_scattering_percent": 2.7, "cubic_forces_at_classical_thermal_displacements_percent_of_harmonic": 30, "four_phonon_percent_of_heat_carrying_phonons_scattering": 31, "tunnelling_percent_of_conductivity": 21}, "structure": {"cell": {"a": 9.405, "b": 11.617, "c": 5.692}, "sites": [["Rb", "4c", 0, 0.1645, 0.25], ["Fe", "8e", 0.357, 0, 0], ["Se", "4c", 0, 0.6246, 0.25], ["Se", "8g", 0.2207, 0.8846, 0.25]], "relaxed_in": "r²SCAN+rVV10", "starting_structure": "a calculated one from the Materials Project"}, "ground_state": {"method": "r²SCAN+rVV10", "program": "dft", "energy_above_hull_meV_per_atom": 0, "magnetic_order": "antiferromagnetic"}, "notes_on_the_results": {"notes": ["The forces are those of the antiferromagnetic state that was calculated, at 0 K. Its spins then have less symmetry than the crystal, so the fit averages the force constants over their domains, and misses the harmonic forces by 0.4%. Heat that the spins carry is left out, and so is their scattering of phonons. That scattering would lower the lattice's part, above all where the spins are disordered. In our test at 300 K, MnF₂, MnO and MnTe, and NiO and Fe₂O₃ with a U, came out at 0.7 to 1.4 times their measured conductivities, but Cr₂O₃ at 3.4 times.", "The conductivity would be 57% higher without four-phonon scattering, and 2% lower in the relaxation-time approximation.", "Our own correction for the longest sound waves, which phono3py's mesh samples poorly, gives 7% of the conductivity.", "The grains' walls are taken to scatter every phonon. The conductivity in grains includes 0.12 W/(m K) of tunnelling, which was calculated again with the walls' scattering added to the modes' widths. The values by axis within one grain include tunnelling.", "Tunnelling isn't calculated again for the mean values without four-phonon scattering and with one isotope of each element, but is held at 0.12 W/(m K).", "By the fitted force constants, the lowest optical mode at Γ is 29 cm⁻¹, with 78% of its kinetic energy on Se (67% on Se2 and 11% on Se1) and 13% on Fe; and the lowest mode of the waves that double the cell, at q = (1/2, 1/2, 0), is 22 cm⁻¹, with 57% of its kinetic energy on Se (37% on Se2 and 20% on Se1), 28% on Fe and 15% on Rb. Under 40 cm⁻¹ the fit can be off by tens of cm⁻¹, and can hide a weak instability. A mode can be low because its atoms are heavy, so these shares needn't show which atom is held most loosely.", "At 600 K its phonons are strongly damped. Heat then also shifts their frequencies, which is left out, and can change the value by a third or more.", "A separate calculation of its harmonic spectrum, by frozen waves, found no imaginary mode at its own wavevectors."]}, "run_times": {"this_property": ["Drawing of randomly displaced supercells: 2 s on 4 vCPUs (AMD EPYC).", "r²SCAN+rVV10 single point, 62 runs (spin-polarised): from 33 s (72 atoms, 3 k-points) to 2.6 min (120 atoms, 6 k-points) on 16 vCPUs (AMD EPYC), summing to 76 min.", "PBEsol+U single point (24 atoms, 18 k-points, spin-polarised): 30 s on 4 vCPUs (AMD EPYC).", "PBEsol+U single point (24 atoms, 64 k-points, spin-polarised): 21 s on 16 vCPUs (AMD EPYC).", "PBEsol+U relaxation, 2 runs (24 atoms, spin-polarised): 19 s (18 k-points, 5 steps) and 20 s (36 k-points, 2 steps) on 16 vCPUs (AMD EPYC).", "PBEsol+U single point with band energies, 3 runs (24 atoms, 64 k-points, spin-polarised): from 30 s (bands at 16 k-points) to 1.8 min (bands at 93 k-points) on 16 vCPUs (AMD EPYC), summing to 2.8 min.", "PBEsol+U DFPT permittivity and Born charges with their ground state (24 atoms, 50 k-points, further k-points of its own for the field's response, spin-polarised): 2.9 min on 16 vCPUs (AMD EPYC).", "phono3py and FourPhonon, phonon Boltzmann transport with three-phonon scattering and randomly sampled four-phonon processes, after a fit of force constants to given forces (12 atoms, 770 three-phonon q-points): 3.1 min on 16 vCPUs (AMD EPYC).", "Together these used 23 vCPU-hours."]}}